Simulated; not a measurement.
{"formula": "NiPd2", "space_group": "Pnma", "property": "plasma frequency and Fermi velocity", "method": {"name": "r²SCAN", "program": "The DFT code and BoltzTraP2 26.3.1", "known_error": "In our tests on 28 metals, its plasma frequencies missed the measured ones by 13% in the median and were mostly too high, most of all in the magnets Fe and FeSn, at 1.7 and 2.6 times the measured."}, "notes": ["BoltzTraP2 interpolated the bands from 1443 irreducible k-points. The sums over the Fermi surface are at 300 K, without spin–orbit coupling. The plasma frequency is Drude's, unscreened. All electrons are taken to have one mean free path λ, which isn't calculated. Correlations that make electrons heavier are left out.", "These are the figures of the magnetic order that is given, and can change much with that order.", "The remaining notes are on the crystal's structure and ground state.", "r²SCAN can give a metal moments that are too large, or that the real one lacks, and can choose the wrong order."], "caution": "The crystal's structure or ground state is in some doubt; see the notes after the results.", "values": {"plasma_frequency_eV": 5.16, "rms_fermi_velocity_1e5_m_per_s": 4.41, "resistivity_times_mean_free_path_1e-16_ohm_m2": 11.4, "lowest_plasma_frequency_eV": 5.05, "highest_plasma_frequency_eV": 5.35, "resistivity_times_mean_free_path_along_best_axis_1e-16_ohm_m2": 10.6, "resistivity_times_mean_free_path_along_worst_axis_1e-16_ohm_m2": 13.2, "spin_polarisation_of_current_percent": 60}, "structure": {"cell": {"a": 5.379, "b": 3.871, "c": 7.941}, "sites": [["Ni", "4c", 0.1391, 0.25, 0.0892], ["Pd", "4c", 0.0953, 0.25, 0.7647], ["Pd", "4c", 0.1422, 0.25, 0.4217]], "relaxed_in": "r²SCAN", "starting_structure": "a calculated one from the Alexandria database"}, "ground_state": {"method": "r²SCAN", "program": "dft", "energy_above_hull_meV_per_atom": 27, "magnetic_order": "ferromagnetic"}, "notes_on_the_results": {"notes": ["The plasma frequency is 5.35 eV along a, 5.09 along b and 5.05 along c, with a root mean square of 5.16.", "The resistivity times λ is 10.6 × 10⁻¹⁶ Ω m² along a, 10.8 along b and 13.2 along c, with a harmonic mean of 11.4.", "The mean plasma frequency is 4.62 eV for the majority spin and 2.31 eV for the minority spin, which add in squares. In these sums the two spins have 0.13 and 0.60 states per eV and atom, with root-mean-square velocities of 9.44 and 2.17 × 10⁵ m/s. With one relaxation time, the current's spin polarisation is 60%, in favour of the majority spin.", "The remaining notes are on the crystal's structure and ground state.", "Another structure of this formula, one from Alexandria in space group I4/mmm, lies 23 meV per atom below the crystal."]}, "run_times": {"this_property": ["r²SCAN single point with band energies, 12 runs (12 atoms, 560 k-points, spin-polarised): from 37 s (bands at 90 k-points) to 76 s (bands at 320 k-points) on 16 vCPUs (AMD EPYC), summing to 10 min.", "BoltzTraP2, band interpolation and Boltzmann transport, 4 runs (12 atoms, 22 bands): from 24 s (90 irreducible k-points) to 35 s (1,443 irreducible k-points) on 4 vCPUs (AMD EPYC), summing to 1.9 min.", "Together these used 2.8 vCPU-hours."]}}